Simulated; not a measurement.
{"formula": "CdZn4Te5", "space_group": "P3m1", "property": "lattice thermal conductivity", "of": {"temperature_K": 300}, "method": {"name": "the phonons' Boltzmann equation with three-phonon, four-phonon and isotope scattering, and wave-like tunnelling between branches, on forces from r²SCAN+rVV10", "program": "The DFT code, phono3py 4.13 and FourPhonon 1.3, with our own scripts for the force constants", "known_error": "In our test of r²SCAN near 300 K on 44 crystals that are bonded in three dimensions, it lay typically 13% above single crystals' measured values and 50% above polycrystals', and one in ten was off by a factor of 2."}, "notes": ["Cd and Zn are ordered here on sites with like surroundings, over which a real sample may mix them at random. The conductivity is the ordered model's. Scattering by disorder is left out, so the disordered alloy's may be several times lower, above all where it mixes unlike masses.", "The conductivity is a mean over directions, for the perfect lattice as it is at 0 K, whether or not that survives to this temperature.", "The force constants were fitted to the forces in 70 randomly displaced supercells, with Born charges found by perturbation theory with r²SCAN.", "The strongest bonds set the cubic forces' share, which says little of a loosely held atom.", "The carriers' medians are weighted by the heat that each mode carries, and that of the free path needn't be the product of the other two. These medians follow whichever modes still carry the heat, so more scattering can raise them.", "Branches are counted from the lowest at each wavevector.", "The phonons' mesh has 363 wavevectors, and a listed mode's share of the heat is that of all its equivalent wavevectors together. The modes nearest Γ also stand for the longer waves that the mesh misses, so their shares, and those of the lowest frequencies, depend on the mesh. The four-phonon rates are sampled at random, so the lifetime and share of a mode that is scattered mostly that way can be far off.", "Tunnelling between branches is in the conductivity, and is left out of the shares of the heat and of the medians.", "The grains' walls are taken to scatter every phonon. The values by axis within one grain have the bulk crystal's tunnelling.", "An element's sites are numbered in the order in which the structure lists them.", "Wavevectors q are in the reciprocal axes of the conventional cell.", "The values leave out spin–orbit coupling.", "The remaining notes are on the crystal's structure and ground state.", "The gap in r²SCAN+rVV10 is typically 20 to 30% too narrow, by our tests.", "With spin–orbit coupling a gap in r²SCAN+rVV10 is usually too narrow, so it needn't be nearer the real one than the gap without."], "caution": "Some of these results are doubtful; see the notes after them.", "structure": {"cell": {"a": 4.34, "c": 35.983}, "sites": [["Cd", "1a", 0, 0, 0], ["Cd", "1a", 0, 0, 0.2073], ["Zn", "1a", 0, 0, 0.4069], ["Zn", "1a", 0, 0, 0.602], ["Zn", "1a", 0, 0, 0.7971], ["Zn", "1b", "1/3", "2/3", 0.1017], ["Zn", "1b", "1/3", "2/3", 0.3093], ["Zn", "1b", "1/3", "2/3", 0.5044], ["Zn", "1b", "1/3", "2/3", 0.6995], ["Zn", "1b", "1/3", "2/3", 0.8944], ["Te", "1a", 0, 0, 0.0779], ["Te", "1a", 0, 0, 0.2852], ["Te", "1a", 0, 0, 0.4802], ["Te", "1a", 0, 0, 0.6754], ["Te", "1a", 0, 0, 0.8705], ["Te", "1b", "1/3", "2/3", 0.1748], ["Te", "1b", "1/3", "2/3", 0.3827], ["Te", "1b", "1/3", "2/3", 0.5778], ["Te", "1b", "1/3", "2/3", 0.7729], ["Te", "1b", "1/3", "2/3", 0.9675]], "relaxed_in": "r²SCAN+rVV10", "starting_structure": "a calculated one from the Alexandria database"}, "values": {"conductivity_W_per_m_K": 5.8, "conductivity_by_axis_W_per_m_K": {"a": 6.8, "b": 6.8, "c": 4.0}, "isotopically_pure_conductivity_W_per_m_K": 6.0, "conductivity_in_100_nm_grains_W_per_m_K": 3.1, "conductivity_by_axis_within_one_100_nm_grain_W_per_m_K": {"a": 3.9, "b": 3.9, "c": 1.6}, "frequency_below_which_heat_is_carried_in_100_nm_grains_cm-1": {"50%": 49, "90%": 96}, "percent_of_heat_by_the_lowest_three_branches_in_100_nm_grains": 14, "lattice_thermal_diffusivity_mm2_per_s": 4.3, "isochoric_heat_capacity_MJ_per_m3_K": 1.36, "heat_carriers": {"median_free_path_nm": 91, "median_speed_km_per_s": 1.7, "median_lifetime_ps": 51, "percent_of_heat_capacity_that_carries_half_the_heat": 1.3}, "frequency_below_which_heat_is_carried_cm-1": {"50%": 32, "90%": 79}, "percent_of_heat_by_frequency_cm-1": {"0 to 20": 21, "20 to 30": 19, "30 to 40": 19, "40 to 50": 11, "50 to 60": 10, "60 to 70": 7, "70 to 80": 3, "80 to 90": 3, "90 to 100": 2, "over 100": 5}, "percent_of_heat_by_branch": {"1": 9, "2": 12, "3": 5, "4": 6, "5": 5, "6": 5, "7 to 60": 58}, "modes_that_carry_the_most_heat": [{"branch": 8, "at": "q = (1/11, 0, 0)", "equivalent_wavevectors": 6, "frequency_cm-1": 30, "speed_km_per_s": 3.3, "lifetime_ps": 84, "percent_of_heat": 4.4}, {"branch": 2, "at": "q = (1/11, 0, 1/3)", "equivalent_wavevectors": 6, "frequency_cm-1": 16, "speed_km_per_s": 1.9, "lifetime_ps": 220, "percent_of_heat": 3.3}, {"branch": 1, "at": "q = (1/11, 0, 0)", "equivalent_wavevectors": 6, "frequency_cm-1": 14, "speed_km_per_s": 1.7, "lifetime_ps": 230, "percent_of_heat": 3.2}, {"branch": 2, "at": "q = (0, 1/11, 1/3)", "equivalent_wavevectors": 6, "frequency_cm-1": 16, "speed_km_per_s": 1.9, "lifetime_ps": 200, "percent_of_heat": 2.9}, {"branch": 8, "at": "q = (1/11, 0, 1/3)", "equivalent_wavevectors": 6, "frequency_cm-1": 32, "speed_km_per_s": 2.8, "lifetime_ps": 85, "percent_of_heat": 2.8}, {"branch": 5, "at": "q = (0, 0, 1/3)", "equivalent_wavevectors": 2, "frequency_cm-1": 13, "speed_km_per_s": 4.2, "lifetime_ps": 330, "percent_of_heat": 2.5}, {"branch": 8, "at": "q = (0, 1/11, 1/3)", "equivalent_wavevectors": 6, "frequency_cm-1": 32, "speed_km_per_s": 2.7, "lifetime_ps": 85, "percent_of_heat": 2.5}, {"branch": 10, "at": "q = (0, 0, 1/3)", "equivalent_wavevectors": 2, "frequency_cm-1": 26, "speed_km_per_s": 4.1, "lifetime_ps": 170, "percent_of_heat": 2.1}], "heat_capacity_weighted_anharmonic_linewidth_percent_of_frequency": 1.4, "cubic_forces_at_classical_thermal_displacements_percent_of_harmonic": 23, "four_phonon_percent_of_heat_carrying_phonons_scattering": 24, "tunnelling_percent_of_conductivity": 3}, "ground_state": {"method": "r²SCAN+rVV10", "program": "dft", "energy_above_hull_meV_per_atom": 18, "magnetic_order": "none"}, "notes_on_the_results": {"notes": ["The conductivity would be 40% higher without four-phonon scattering, and 2% lower in the relaxation-time approximation.", "Our own correction for the longest sound waves, which phono3py's mesh samples poorly, gives 8% of the conductivity.", "Tunnelling isn't calculated again for the mean values without four-phonon scattering, with one isotope of each element and in grains, but is held at 0.15 W/(m K).", "By the fitted force constants, the lowest optical mode at Γ is 15 cm⁻¹, moving the atoms mostly perpendicular to c, with 62% of its kinetic energy on Te (14% on Te10 and 11% on Te7), 25% on Zn and 13% on Cd (13% on Cd1); and the lowest mode of the waves that double the cell, at A, is 8 cm⁻¹, moving the atoms mostly perpendicular to c, with 65% of its kinetic energy on Te (11% on Te4 and 11% on Te8) and 31% on Zn. Under 40 cm⁻¹ the fit can be off by tens of cm⁻¹, and can hide a weak instability.", "In its harmonic spectrum, by frozen waves, a mode at Γ or on the zone's boundary is too soft, beside the calculation's noise, to be sure of its frequency or that it's real.", "The remaining notes are on the crystal's structure and ground state.", "The ground state's band edges weren't searched for again with spin–orbit coupling, so its gap with that may be too wide."]}, "run_times": {"this_property": ["Drawing of randomly displaced supercells: 2 s on 4 vCPUs (AMD EPYC).", "r²SCAN+rVV10 single point, 52 runs: from 50 s (80 atoms, 4 k-points) to 13 min (80 atoms, 8 k-points) on 4 vCPUs, summing to 2.5 h.", "r²SCAN+rVV10 single point, 5 runs: from 4 s (60 atoms, 9 k-points) to 5 s (100 atoms, 12 k-points) on one H100 GPU, summing to 21 s.", "r²SCAN+rVV10 single point, 17 runs: from 23 s (60 atoms, 8 k-points) to 1.8 min (80 atoms, 8 k-points) on 16 vCPUs (AMD EPYC), summing to 16 min.", "r²SCAN DFPT permittivity and Born charges with their ground state (20 atoms, 49 k-points, 242-point k-mesh for the density and further k-points of its own for the field's response): 10 s on one H100 GPU.", "phono3py and FourPhonon, phonon Boltzmann transport with three-phonon scattering and randomly sampled four-phonon processes, after a fit of force constants to given forces (20 atoms, 363 three-phonon q-points): 9.3 min on 16 vCPUs (Intel Xeon).", "Together these used 17 vCPU-hours and 32 s of an H100."]}}